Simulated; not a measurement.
{"material": "amorphous SiO₂/largely crystalline HfO₂ with an oxide layer of 75% Ho and 25% U", "family": "dipole layers between amorphous silica and largely crystalline hafnia", "design": {"dopant": "U", "codopant": "Ho", "share": 75}, "added_cations_1e14_per_cm2": {"Ho": 5.44, "U": 1.81}, "method": "Learned potentials made this structure. NEP89 quenched the two films, and PET-MAD relaxed them, and then, with every mass set to 25 u, melted the middle of the stack at 5000 K, held it at 3200 K for 4.5 ps, cooled it to 1400 K in 9 ps and then to 100 K, and relaxed it. r²SCAN in our DFT code at 500 eV (PAW, Γ point, dipole correction) then relaxed it for up to 12 steps, towards 0.12 eV/Å. Atoms tagged 0 stayed where the potentials put them, and those tagged 2 moved as one body. The undoped stacks' and crystalline oxides' values were calculated beforehand in our DFT code, with the same PAW files. A threshold shift is the vacuum step of a blank, which is the same stack with a layer of HfO₂, less this stack's. The learned potential is poor for open 4f shells, so it melted Y in place of Ho, and only the DFT relaxation tells the two apart. There Ho is trivalent, with its 4f electrons held in the core, so their levels are left out of the gap.", "check_against_measurements": "This method missed its check: for six elements, differences between mean shifts were 0.32 V off, where 0.25 was allowed and predicting no change gives 0.44. That supports a large change's direction, and not its size. The other quantities are unchecked. No measured shift was compared for Ho. No measured shift was compared for U.", "limits": "There is no silicon channel, gate metal or fixed charge, and the layer was put at the interface by hand. The potentials have no explicit long-range electrostatics. PET-MAD's energies favour large dipoles more than r²SCAN's do, so it probably exaggerates differences between layers. The slab's free faces can set its gap. The melt's height is fixed by an assumed volume for each oxide, which the added thickness mostly repeats.", "note": "This is one small glass. Its step scatters from glass to glass by 0.6 to 1.2 V, depending on the layer, so only the mean of many is a prediction. A state's shares are as our DFT code divides it among the atoms, and another division would give other shares.", "caution": "Some of these results are doubtful; see the notes after them.", "zero_of_the_shifts": "The blank only adds HfO₂ to HfO₂, which should shift nothing, yet its vacuum step lies 0.26 ± 0.05 V from that of the stack with no layer, for an unknown cause. So the zero of these shifts is unsure by about that much, and those from the blank were mostly more negative than the measured ones. This layer's mean shift is negative from the blank and positive from the stack with no layer, so the calculation doesn't show which way it moves a threshold.", "threshold_shift_of_all_cells_V": {"mean": -0.225, "standard_error": 0.073, "cells": 126, "mean_from_the_stack_with_no_layer": 0.042}, "r2SCAN": {"vacuum_step_hafnia_less_silica_eV": -0.73, "slab_gap_eV": 1.626, "highest_filled_state_shares": {"O": 0.95, "Si": 0.0, "Hf": 0.04, "U": 0.0, "Ho": 0.0}, "lowest_empty_state_shares": {"O": 0.12, "Si": 0.0, "Hf": 0.0, "U": 0.87, "Ho": 0.0}, "threshold_shift_V": -0.246, "largest_force_left_eV_per_angstrom": 0.668, "dopants": {"Ho": {"effective_coordination_number": 5.64, "oxygen_bond_angstrom": 2.277, "share_of_its_oxygens_on_Si": 0.42, "share_of_its_oxygens_on_Hf": 0.54}, "U": {"effective_coordination_number": 4.79, "oxygen_bond_angstrom": 2.041, "share_of_its_oxygens_on_Si": 0.22, "share_of_its_oxygens_on_Hf": 0.33}}, "Si_O_Si_bridges": 41, "oxygens_on_one_Si": 14, "O_O_bonds": 0}, "structure_from_the_learned_potentials": {"cell_angstrom": [10.5, 10.5, 30.0], "elements": "O O O O O O Si O Si Si Si O O O O O Si Si Si O O O O O O Si Si Si O O O Si O O O O Si O O O O Si O O O O Si Si O O Si Si O O Si O O O O O Si Si Si Si O O O Si O O O Si O O Hf O O Hf O Hf O O O Hf O Hf O O O O Hf O Hf Hf Hf Hf O O O O O O Hf O O O Hf O Hf O O O O Hf O O Hf Hf O O O Hf O O Hf O Hf O O O Hf Hf O O O Hf Hf O O O O Hf O O O O O U O O O O Ho O Ho O U Ho Ho Ho O O O Ho O O O", "tags": "10111001101101000101001001100010000101111001000010001111001111100101010121112212222122111221211121121122211112112222121221122112211122122111222111111111111111111111111", "positions_angstrom": [[7.82, 2.712, 9.982], [5.072, 6.774, 6.766], [0.52, 8.996, 14.128], [8.431, 3.87, 11.956], [4.708, 6.914, 12.792], [7.881, 7.636, 6.429], [1.552, 8.604, 6.772], [3.918, 7.434, 10.342], [3.879, 5.789, 10.157], [4.148, 9.952, 6.604], [9.214, 9.531, 10.862], [2.749, 5.263, 11.213], [2.979, 3.093, 6.673], [7.605, 5.693, 10.003], [3.766, 5.393, 8.496], [9.77, 1.144, 8.861], [4.413, 2.364, 6.905], [9.921, 10.159, 13.891], [8.202, 1.289, 9.265], [3.701, 4.531, 20.674], [1.189, 4.68, 8.255], [5.832, 3.13, 6.597], [0.725, 4.176, 12.308], [2.469, 7.542, 7.636], [9.342, 5.638, 5.708], [1.246, 5.603, 11.79], [4.784, 8.041, 11.613], [9.357, 4.074, 6.155], [6.7, 7.83, 8.621], [0.802, 9.751, 7.635], [0.761, 6.447, 10.434], [0.252, 5.694, 9.116], [4.373, 0.968, 6.057], [9.897, 6.681, 8.116], [2.63, 5.498, 6.173], [7.226, 5.407, 15.481], [3.447, 0.871, 9.058], [0.275, 4.314, 14.964], [0.205, 9.879, 10.245], [10.37, 1.185, 13.542], [0.732, 6.635, 12.994], [7.42, 2.819, 6.877], [1.883, 1.278, 8.875], [1.018, 5.706, 17.963], [0.444, 3.66, 6.067], [4.423, 2.023, 8.493], [1.805, 4.212, 6.798], [0.62, 0.262, 8.874], [8.754, 8.071, 10.372], [3.784, 10.035, 8.197], [9.432, 7.019, 6.576], [6.34, 7.835, 7.043], [8.899, 10.193, 15.143], [9.818, 4.518, 9.774], [7.338, 7.315, 10.04], [5.259, 4.487, 13.532], [8.34, 2.939, 5.469], [7.462, 1.465, 7.81], [8.097, 3.025, 14.492], [3.82, 0.854, 10.644], [5.682, 5.604, 12.437], [0.484, 7.392, 14.457], [2.466, 1.613, 17.344], [3.541, 6.37, 7.221], [8.438, 3.956, 7.553], [8.01, 0.101, 10.34], [2.795, 9.296, 5.899], [8.368, 4.263, 10.379], [5.598, 9.187, 6.479], [9.091, 9.794, 12.471], [0.24, 7.899, 6.032], [4.318, 0.604, 12.185], [7.742, 3.056, 22.513], [4.679, 7.23, 15.789], [2.335, 6.732, 20.373], [3.617, 4.982, 17.188], [7.741, 10.058, 22.514], [3.903, 1.303, 23.01], [3.874, 0.961, 16.798], [1.238, 6.552, 24.105], [7.785, 1.305, 24.47], [10.27, 6.554, 22.712], [10.269, 3.054, 22.714], [10.234, 1.337, 19.196], [2.532, 4.802, 24.482], [1.238, 3.052, 24.106], [3.159, 2.5, 18.623], [3.869, 6.691, 19.078], [8.934, 1.215, 20.843], [7.785, 4.804, 24.469], [6.492, 3.051, 24.1], [7.192, 6.028, 12.702], [9.155, 4.803, 22.998], [2.178, 3.084, 20.412], [4.867, 4.89, 18.967], [7.63, 10.023, 20.275], [0.092, 1.302, 24.526], [8.642, 2.877, 18.827], [3.791, 9.931, 18.97], [5.346, 1.301, 24.531], [0.673, 3.098, 18.921], [1.152, 4.993, 20.463], [1.238, 10.051, 24.106], [0.091, 4.803, 24.528], [2.492, 6.556, 22.524], [8.888, 4.739, 20.821], [7.792, 10.186, 16.84], [8.8, 8.393, 20.93], [7.353, 3.076, 20.375], [10.268, 10.052, 22.715], [9.154, 4.729, 17.134], [3.714, 1.364, 20.849], [5.016, 10.052, 22.718], [6.492, 6.551, 24.099], [2.533, 1.306, 24.483], [5.345, 8.301, 24.531], [4.877, 1.177, 19.124], [9.155, 1.303, 22.998], [1.157, 1.169, 20.595], [2.49, 3.057, 22.523], [7.743, 6.556, 22.513], [7.671, 6.702, 20.433], [6.412, 4.988, 20.349], [2.533, 8.304, 24.48], [3.904, 8.302, 23.009], [8.83, 6.577, 18.808], [9.994, 4.756, 19.07], [5.345, 4.802, 24.531], [7.784, 8.304, 24.468], [7.189, 8.326, 16.829], [2.401, 9.911, 20.401], [8.201, 6.532, 16.827], [0.091, 8.301, 24.528], [5.016, 3.052, 22.718], [6.21, 5.934, 17.759], [6.492, 10.051, 24.1], [9.156, 8.302, 22.998], [1.905, 2.552, 16.143], [6.396, 1.236, 20.552], [3.568, 8.319, 21.041], [5.017, 6.551, 22.717], [3.903, 4.802, 23.01], [2.49, 10.058, 22.524], [6.45, 8.207, 19.98], [5.779, 1.151, 12.761], [6.736, 1.191, 16.117], [9.512, 6.945, 15.107], [1.665, 4.917, 16.274], [2.884, 4.554, 14.726], [5.227, 5.187, 10.882], [5.386, 3.553, 15.928], [3.31, 1.308, 13.287], [5.181, 8.27, 18.189], [6.319, 8.032, 11.088], [7.534, 3.291, 16.618], [1.29, 0.659, 17.947], [4.991, 5.432, 15.492], [4.892, 1.66, 14.993], [1.448, 2.739, 13.773], [7.972, 1.875, 12.777], [1.616, 6.936, 15.49], [8.91, 10.377, 18.533], [6.34, 10.303, 18.451], [8.784, 5.042, 13.806], [4.335, 9.458, 12.228], [1.269, 8.331, 19.966], [5.891, 3.027, 18.739]]}, "structure_after_r2SCAN": {"cell_angstrom": [10.5, 10.5, 30.0], "elements": "O O O O O O Si O Si Si Si O O O O O Si Si Si O O O O O O Si Si Si O O O Si O O O O Si O O O O Si O O O O Si Si O O Si Si O O Si O O O O O Si Si Si Si O O O Si O O O Si O O Hf O O Hf O Hf O O O Hf O Hf O O O O Hf O Hf Hf Hf Hf O O O O O O Hf O O O Hf O Hf O O O O Hf O O Hf Hf O O O Hf O O Hf O Hf O O O Hf Hf O O O Hf Hf O O O O Hf O O O O O U O O O O Ho O Ho O U Ho Ho Ho O O O Ho O O O", "tags": "10111001101101000101001001100010000101111001000010001111001111100101010121112212222122111221211121121122211112112222121221122112211122122111222111111111111111111111111", "positions_angstrom": [[7.799, 2.738, 9.869], [5.072, 6.774, 6.766], [0.626, 9.242, 14.154], [8.438, 3.693, 11.944], [4.843, 6.708, 12.762], [7.881, 7.636, 6.429], [1.552, 8.604, 6.772], [3.959, 7.362, 10.397], [3.888, 5.738, 10.128], [4.148, 9.952, 6.604], [9.237, 9.477, 10.758], [2.752, 5.212, 11.183], [2.979, 3.093, 6.673], [7.602, 5.628, 9.922], [3.766, 5.393, 8.496], [9.77, 1.144, 8.861], [4.413, 2.364, 6.905], [10.024, 10.282, 13.642], [8.202, 1.289, 9.265], [3.624, 4.677, 20.166], [1.189, 4.68, 8.255], [5.832, 3.13, 6.597], [0.557, 4.553, 12.324], [2.469, 7.542, 7.636], [9.342, 5.638, 5.708], [1.326, 5.831, 11.731], [4.856, 7.948, 11.647], [9.357, 4.074, 6.155], [6.7, 7.83, 8.621], [0.802, 9.751, 7.635], [0.85, 6.551, 10.328], [0.252, 5.694, 9.116], [4.373, 0.968, 6.057], [9.897, 6.681, 8.116], [2.63, 5.498, 6.173], [7.189, 5.633, 15.194], [3.447, 0.871, 9.058], [0.481, 4.401, 14.846], [0.232, 9.837, 10.191], [10.474, 1.281, 13.22], [1.1, 7.022, 12.835], [7.42, 2.819, 6.877], [1.883, 1.278, 8.875], [1.239, 6.013, 17.914], [0.444, 3.66, 6.067], [4.423, 2.023, 8.493], [1.805, 4.212, 6.798], [0.62, 0.262, 8.874], [8.782, 8.004, 10.302], [3.784, 10.035, 8.197], [9.432, 7.019, 6.576], [6.34, 7.835, 7.043], [8.83, 10.56, 14.683], [9.848, 4.554, 9.852], [7.364, 7.252, 10.002], [5.368, 4.19, 13.296], [8.34, 2.939, 5.469], [7.462, 1.465, 7.81], [8.499, 3.267, 14.537], [3.874, 0.72, 10.598], [5.786, 5.36, 12.25], [0.573, 7.61, 14.292], [2.538, 1.716, 16.796], [3.541, 6.37, 7.221], [8.438, 3.956, 7.553], [8.026, 0.036, 10.273], [2.795, 9.296, 5.899], [8.379, 4.197, 10.396], [5.598, 9.187, 6.479], [9.235, 9.643, 12.36], [0.24, 7.899, 6.032], [4.318, 0.523, 12.148], [7.662, 3.188, 22.0], [4.696, 7.44, 15.599], [2.256, 6.822, 19.816], [3.579, 5.16, 16.875], [7.661, 10.189, 22.0], [3.823, 1.434, 22.497], [3.99, 1.024, 16.42], [1.158, 6.683, 23.592], [7.706, 1.436, 23.957], [10.19, 6.685, 22.198], [10.189, 3.185, 22.2], [10.195, 1.556, 18.568], [2.453, 4.934, 23.968], [1.158, 3.183, 23.593], [3.106, 2.597, 18.115], [3.918, 6.864, 18.643], [8.891, 1.405, 20.296], [7.705, 4.936, 23.955], [6.413, 3.183, 23.587], [7.259, 5.875, 12.5], [9.075, 4.934, 22.484], [2.118, 3.206, 19.916], [4.933, 5.089, 18.634], [7.611, 10.186, 19.792], [0.012, 1.434, 24.013], [8.608, 3.037, 18.311], [3.723, 10.073, 18.513], [5.266, 1.433, 24.018], [0.666, 3.344, 18.301], [1.066, 5.03, 20.182], [1.159, 10.183, 23.593], [0.011, 4.935, 24.014], [2.412, 6.687, 22.011], [8.822, 4.87, 20.325], [7.657, 10.451, 16.381], [8.726, 8.545, 20.428], [7.34, 3.164, 19.919], [10.188, 10.184, 22.201], [9.281, 5.032, 16.725], [3.639, 1.522, 20.362], [4.936, 10.184, 22.205], [6.412, 6.683, 23.586], [2.453, 1.437, 23.969], [5.265, 8.433, 24.018], [4.801, 1.333, 18.666], [9.076, 1.434, 22.485], [1.1, 1.302, 19.944], [2.41, 3.188, 22.01], [7.663, 6.688, 22.0], [7.569, 6.871, 19.92], [6.363, 5.104, 20.042], [2.453, 8.436, 23.966], [3.825, 8.434, 22.495], [8.902, 6.82, 18.421], [10.032, 5.016, 18.704], [5.265, 4.934, 24.018], [7.705, 8.435, 23.954], [7.211, 8.562, 16.326], [2.329, 9.993, 19.935], [8.225, 6.794, 16.479], [0.011, 8.433, 24.015], [4.936, 3.184, 22.205], [6.377, 6.192, 17.56], [6.412, 10.183, 23.587], [9.076, 8.434, 22.484], [2.358, 2.696, 15.477], [6.342, 1.343, 20.079], [3.486, 8.422, 20.52], [4.937, 6.683, 22.203], [3.823, 4.933, 22.496], [2.41, 10.19, 22.01], [6.411, 8.439, 19.475], [5.732, 1.123, 12.737], [6.754, 1.51, 15.426], [9.55, 7.122, 14.707], [1.734, 5.081, 16.125], [3.07, 5.057, 14.447], [5.233, 5.05, 10.74], [5.38, 3.85, 15.78], [3.233, 1.369, 13.061], [5.121, 8.472, 17.729], [6.371, 7.956, 11.095], [7.518, 3.604, 16.375], [1.173, 0.944, 17.18], [4.966, 5.667, 15.077], [4.735, 2.094, 14.642], [1.446, 2.839, 13.442], [7.898, 1.832, 13.199], [1.555, 7.099, 15.454], [8.867, 10.572, 17.98], [6.27, 10.53, 17.9], [8.96, 5.098, 13.591], [4.377, 9.359, 12.269], [1.19, 8.455, 19.481], [5.866, 3.191, 18.343]]}, "notes_on_the_results": {"known_limit": "Where our DFT code holds a lanthanide's 4f shell in the core, it uses pslibrary's PAW files with an added f projector. That projector was set by agreement with VASP, so a repeat in VASP isn't wholly independent. "}, "run_times": ["melt and quench of 2 cells with the learned potential PET-MAD, 64 runs (167 atoms): 2,405 to 5,706 s each on 4 vCPUs (AMD EPYC, Intel Xeon).", "r²SCAN relaxation in our DFT code, 128 runs (167 atoms): 357 to 2,439 s each on 16 vCPUs (AMD EPYC, Intel Xeon).", "HSE06 single point in our DFT code, 4 runs (167 atoms): 671 to 1,507 s each on 16 vCPUs (AMD EPYC, Intel Xeon)."]}